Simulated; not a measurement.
{"formula": "CrZr2S4", "space_group": "C2/m", "property": "orbital make-up of the electronic states", "method": {"name": "r²SCAN, with Löwdin's projections of the states", "program": "our DFT code", "known_error": "In our tests on 61 crystals, our DFT code and VASP agreed within 0.05 eV on a centre and 1 point on a share nine times in ten, but another choice of orbitals often changes a share by 10 to 60% of itself, and typically moves a centre by 0.1 eV, or by 0.3 for an early metal's d and 0.7 for a metal's p."}, "notes": ["Our DFT code projects the states on free atoms' orbitals, made orthogonal by Löwdin's method, and our own script averages over energy, so counts and shares are approximate.", "A shell's centre is the mean energy of the middle 80% of its filled states, over all its element's atoms, and its marks are the means around their 10% and 90% points. Its count includes its share of the bonds, so a formally empty shell has one too.", "Energies are from the Fermi level, and states are counted down to −17 eV. A shell may have gaps between its marks, so its centre is a mean and needn't be a level. Weight in a distant band can pull a mark far out, and the centre too.", "Densities of states are of both spins, and are converged to about 5%, except beside narrow peaks and in dips. Those at the Fermi level are averaged over about 0.1 eV, so beside a steep edge they take in its tail.", "The rest of the states lies in shells that aren't named, such as most elements' outer s, or in no orbital, as between the atoms. Most metals' empty p shells aren't projected on, so their neighbours' counts and shares take in part of that weight.", "The remaining notes are on the crystal's structure and ground state.", "Without a U, r²SCAN can turn an insulating sulfide or selenide with moments into a metal, as r²SCAN did GaV₄S₈ in our tests, though most such metals had no gap in HSE06 either.", "r²SCAN can give a metal moments that are too large, or that the real one lacks, and can choose the wrong order.", "r²SCAN puts the magnetic metals Cr, Fe and Co too low in energy beside many of their compounds, so this crystal's energy above the hull may be too high."], "values": {"filled_shells": {"Cr 3d": {"electrons_per_atom": 4.8, "centre_eV": -2.44, "lower_mark_eV": -5.6, "upper_mark_eV": -0.6}, "Zr 4d": {"electrons_per_atom": 2.9, "centre_eV": null, "lower_mark_eV": null, "upper_mark_eV": -0.5}, "S 3p": {"electrons_per_atom": 4.6, "centre_eV": -4.56, "lower_mark_eV": -6.2, "upper_mark_eV": -2.9}}, "states_at_the_fermi_level_per_eV_per_atom": 0.28, "mean_states_per_eV_per_atom_in_ranges_from_the_fermi_level": {"−1.5 to 0 eV": 0.3, "−0.3 to 0 eV": 0.24, "0 to 0.3 eV": 0.37, "0 to 1.5 eV": 0.54}, "shares_at_the_fermi_level_percent": {"Zr 4d": 61, "Cr 3d": 17, "S 3p": 16, "the rest": 7}, "states_at_the_fermi_level_per_eV_per_atom_of_its_element": {"Cr 3d": 0.32, "Zr 4d": 0.59, "S 3p": 0.077}}, "structure": {"cell": {"a": 13.616, "b": 3.583, "c": 6.215, "beta": 116.79}, "sites": [["Cr", "2a", 0, 0, 0], ["Zr", "4i", 0.2587, 0, 0.2553], ["S", "4i", 0.1198, 0, 0.7989], ["S", "4i", 0.3766, 0, 0.7178]], "relaxed_in": "r²SCAN", "starting_structure": "a calculated one from the Alexandria database"}, "ground_state": {"method": "r²SCAN", "program": "our DFT code", "energy_above_hull_meV_per_atom": 8, "magnetic_order": "antiferromagnetic"}, "notes_on_the_results": {"notes": ["Part of Zr 4d lies far down, among the s bands, which pull its lower mark down to −10.3 eV, and can pull its centre too, which comes out at −3.88 eV, so neither is given as a value.", "Within 1.5 eV of the Fermi level the density of states, per eV and atom and averaged over about 0.1 eV, is highest (0.68) at +0.50 eV. Unaveraged, it is under 0.002, as in a gap or a very light band, from about −1.43 to −1.23 eV."]}, "run_times": {"this_property": ["Our DFT code, r²SCAN single point with density of states (14 atoms, 180 k-points, 1,188-point k-mesh for the density of states, spin-polarised): 86 s on 16 vCPUs (AMD EPYC)."]}}